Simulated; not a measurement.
{"formula": "Nb2VAu", "space_group": "P4/mmm", "property": "relaxed structure and formation energy", "method": {"name": "r²SCAN", "program": "our DFT code", "known_error": "On alloys and other crystals with few anions or none in our tests, it missed measured formation enthalpies by 0.05 eV per atom and volumes by 1.5% on average. Its competing phases and elements may have used any of our builds. Put on one zero, their energies agreed within 0.13 meV per atom in nine of ten, but about one magnetic run in fifty ended in another state."}, "notes": ["A learned potential took the relaxation's first steps, and DFT finished it. No distortion of lower symmetry was looked for, except any that an order of spins or orbitals brings, so the crystal may be unstable against one.", "The values with spin–orbit coupling rest on a further run, with no atom moved. All the others leave it out. In our tests on six compounds, our DFT code and VASP differed by 0.01 eV per atom on average in the coupling's effect on the formation energy.", "The hull is built from a list of measured and predicted phases of these elements, in the same method. Most of those were relaxed by a learned potential and then loosely by DFT, which in a few left the potential's cell as it was.", "In our tests the cohesive energies of 22 transition metals missed by 0.4 eV per atom on average, and a compound carries its elements' errors in proportion.", "The states at the Fermi level are averaged over about 0.1 eV.", "The formation energy is relative to bcc Nb, bcc V and fcc Au.", "Our list of phases has no other structure of this formula, so none was compared."], "values": {"formation_energy_eV_per_atom": -0.051, "energy_above_hull_meV_per_atom": 94, "cohesive_energy_eV_per_atom": 5.29, "band_gap_eV": 0.0, "states_at_fermi_level_per_eV_per_atom": 0.8, "unenhanced_sommerfeld_coefficient_mJ_per_K2_per_mol_of_atoms": 1.89, "density_g_per_cm3": 10.77, "volume_Å3_per_atom": 16.72, "magnetic_order": "none", "formation_energy_with_spin_orbit_eV_per_atom": -0.071, "band_gap_with_spin_orbit_eV": 0.0, "states_at_fermi_level_with_spin_orbit_per_eV_per_atom": 0.79, "dimensions_of_bonding": 3, "is_polar": false, "nearest_neighbours_Å": {"Nb–V": 2.7, "Nb–Au": 2.88}, "neighbours": {"Nb": "4 V at 2.70 Å, 6 Nb (1 at 2.86, 4 at 3.24 and 1 at 3.50 Å) and 4 Au at 2.88 Å", "V": "8 Nb at 2.70 Å, 2 Au at 3.18 Å and 4 V at 3.24 Å", "Au": "8 Nb at 2.88 Å, 2 V at 3.18 Å and 4 Au at 3.24 Å"}, "lowest_mixture_of_other_formulas": [{"formula": "Nb3Au2", "space_group": "I4/mmm", "share_of_atoms": 0.625, "formation_energy_eV_per_atom": -0.193, "structure_is_from": "the Materials Project"}, {"formula": "NbV2", "space_group": "P6_3/mmc", "share_of_atoms": 0.375, "formation_energy_eV_per_atom": -0.063, "structure_is_by_analogy": true}], "energy_above_that_mixture_meV_per_atom": 94}, "structure": {"cell": {"a": 3.242, "c": 6.363}, "sites": [["Nb", "2g", 0, 0, 0.2248], ["V", "1c", 0.5, 0.5, 0], ["Au", "1d", 0.5, 0.5, 0.5]], "relaxed_in": "r²SCAN", "before_relaxation": {"source": "a calculated one from the Alexandria database", "space_group": "P4/mmm", "cell": {"a": 3.256, "c": 6.442}, "sites": [["Nb", "2g", 0, 0, 0.2229], ["V", "1c", 0.5, 0.5, 0], ["Au", "1d", 0.5, 0.5, 0.5]]}}, "notes_on_the_results": {"notes": ["No lower state came from starting with parallel or opposed spins."]}, "run_times": {"relaxation_and_ground_state": ["The learned potential PET-OMat, first guess at the structure, which DFT may not use (4 atoms): 9 s on 4 vCPUs (AMD EPYC).", "Our DFT code, r²SCAN single point, 10 runs: from 5 s (4 atoms, 512 k-points, light settings) to 25 s (8 atoms, 256 k-points, spin-polarised, light settings) on 4 vCPUs (Intel Xeon), summing to 1.8 min.", "Our DFT code, r²SCAN relaxation (4 atoms, 512 k-points, 6 steps): 12 s on 4 vCPUs (Intel Xeon).", "Our DFT code, r²SCAN relaxation (4 atoms, 3,150 k-points, 6 steps): 14 s on 16 vCPUs (Intel Xeon).", "Our DFT code, r²SCAN single point with band energies (4 atoms, 648 k-points, bands at 288 k-points): 9 s on 4 vCPUs (Intel Xeon).", "Our DFT code, r²SCAN single point with density of states (4 atoms, 1,944 k-points): 13 s on 4 vCPUs (Intel Xeon).", "Our DFT code, r²SCAN+SOC single point with density of states (4 atoms, 1,944 k-points): 16 s on 16 vCPUs (Intel Xeon).", "Together these used 18 vCPU-minutes."]}}